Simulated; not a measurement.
{"formula": "CaPb", "space_group": "P4/mmm", "property": "relaxed structure and formation energy", "method": {"name": "r²SCAN", "program": "our DFT code", "known_error": "On alloys and other crystals with few anions or none in our tests, it missed measured formation enthalpies by 0.05 eV per atom and volumes by 1.5% on average. Its competing phases and elements may have used one too. Put on one zero, their energies agreed within 0.13 meV per atom in nine of ten, but about one magnetic run in fifty ended in another state."}, "notes": ["A learned potential took the relaxation's first steps, and DFT finished it. No distortion of lower symmetry was looked for, except any that an order of spins or orbitals brings, so the crystal may be unstable against one.", "The values with spin–orbit coupling rest on a further run, with no atom moved. All the others leave it out. In our tests on six compounds, our DFT code and VASP differed by 0.01 eV per atom on average in the coupling's effect on the formation energy.", "The hull is built from a list of measured and predicted phases of these elements, in the same method. Most of those were relaxed by a learned potential and then loosely by DFT, which in a few left the potential's cell as it was.", "Without spin–orbit coupling, which lowers free atoms of Tl, Pb, Bi and Po, the cohesive energy is too high.", "The states at the Fermi level are averaged over about 0.1 eV.", "The formation energy is relative to fcc Ca and fcc Pb.", "The relaxed crystal is itself among the listed phases, one from the Materials Project."], "values": {"formation_energy_eV_per_atom": -0.657, "energy_above_hull_meV_per_atom": 0, "cohesive_energy_eV_per_atom": 3.11, "band_gap_eV": 0.0, "states_at_fermi_level_per_eV_per_atom": 0.33, "unenhanced_sommerfeld_coefficient_mJ_per_K2_per_mol_of_atoms": 0.77, "density_g_per_cm3": 6.98, "volume_Å3_per_atom": 29.42, "magnetic_order": "none", "formation_energy_with_spin_orbit_eV_per_atom": -0.683, "band_gap_with_spin_orbit_eV": 0.0, "states_at_fermi_level_with_spin_orbit_per_eV_per_atom": 0.3, "dimensions_of_bonding": 3, "is_polar": false, "nearest_neighbours_Å": {"Ca–Pb": 3.42}, "neighbours": {"Ca": "8 Pb at 3.42 Å and 4 Ca at 3.58 Å", "Pb": "8 Ca at 3.42 Å and 4 Pb at 3.58 Å [cuboctahedron]"}, "lowest_mixture_of_other_formulas": [{"formula": "Ca5Pb4", "space_group": "Pnma", "share_of_atoms": 0.818, "formation_energy_eV_per_atom": -0.664, "structure_is_by_analogy": true}, {"formula": "CaPb3", "space_group": "Pm-3m", "share_of_atoms": 0.182, "formation_energy_eV_per_atom": -0.404, "structure_is_from": "the Materials Project"}], "energy_above_that_mixture_meV_per_atom": -40}, "measured": ["Measured: formation enthalpy -28.6 kcal/mol (298 K).", "Measured: formation enthalpy -119.66 kJ/mol (298 K)."], "structure": {"cell": {"a": 3.578, "c": 4.596}, "sites": [["Ca", "1a", 0, 0, 0], ["Pb", "1d", 0.5, 0.5, 0.5]], "relaxed_in": "r²SCAN", "before_relaxation": {"source": "a calculated one from the Materials Project", "space_group": "P4/mmm", "cell": {"a": 3.567, "c": 4.628}, "sites": [["Ca", "1a", 0, 0, 0], ["Pb", "1d", 0.5, 0.5, 0.5]]}}, "notes_on_the_results": {"notes": ["Another structure of this formula, one built by analogy with a form of CaSn, in space group Cmcm, lies 2 meV per atom below the crystal, which counts as a tie, and its volume is about 8% larger.", "No moments survive from a start with parallel spins."]}, "run_times": {"relaxation_and_ground_state": ["The learned potential PET-MAD, first guess at the structure, which DFT may not use (2 atoms): 9 s on 4 vCPUs (Intel Xeon).", "Our DFT code, r²SCAN single point, 3 runs (2 atoms): from 6 s (864 k-points, light settings) to 7 s (864 k-points, spin-polarised, light settings) on 4 vCPUs (AMD EPYC), summing to 20 s.", "Our DFT code, r²SCAN relaxation, 2 runs (2 atoms): 13 s (1,536 k-points, 5 steps) and 16 s (3,380 k-points, 4 steps) on 4 vCPUs (AMD EPYC).", "Our DFT code, r²SCAN single point with band energies (2 atoms, 720 k-points, bands at 315 k-points): 8 s on 4 vCPUs (AMD EPYC).", "Our DFT code, r²SCAN single point with density of states (2 atoms, 2,744 k-points): 12 s on 4 vCPUs (AMD EPYC).", "Our DFT code, r²SCAN+SOC single point with density of states (2 atoms, 2,744 k-points): 9 s on 16 vCPUs (AMD EPYC).", "Together these used 7.6 vCPU-minutes."]}}